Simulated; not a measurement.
{"conductor": "CoSi (B20)", "space_group": "P2_13 (198)", "shape": "a free-standing (111) film whose faces are the two unlike sides of one cut, with the upper ending in Co that, as cut, lies 0.71 Å above the next layer, of Si", "atoms_in_the_bare_cut's_repeat": "Co28Si28", "nominal_thickness_nm_at_r²SCAN's_lattice": 1.77, "series": ["The (111) films of CoSi (B20) whose faces are the two unlike sides of one cut, with the upper ending in Co that, as cut, lies 0.71 Å above the next layer, of Si", "Conductors' bare films of about 1.8 nm in thickness"], "about": "The ballistic conductance counts the channels that are open along the current, with the atoms at rest. It's the most that this perfect periodic structure could pass, with ideal contacts, and isn't a resistivity: a real line conducts far less once it's longer than a mean free path, and roughness can scatter its surface's states most.", "method": "Plane-wave PAW DFT in VASP, in r²SCAN, PBEsol and RPBE, at 450 eV, with the datasets Si and Co, about 15 Å of vacuum and no dipole correction. The structure is r²SCAN's, and in PBEsol and RPBE it's scaled evenly to that method's own bulk volume, without being relaxed again. The self-consistent run, which gives the work function, has a Gaussian smearing of 0.06 eV, and k-points that span 60 Å or more. In its fixed potential we took the bands and their slopes at 68 k-points in r²SCAN. Our own script then continued each level linearly across its cell of that mesh, found the chemical potential at 300 K, and averaged the number of open channels over the electrons' energies. The bulk's values are calculated likewise, along the same direction. The nominal thickness is that of a layer that holds the conductor's atoms at the bulk's mean volume for an atom. The excess energy is at 0 K, over as much of the bulk crystal as its atoms make. 1 fΩ m² is 10⁻¹⁵ Ω m², and one quantum is 77.5 µS.", "structure_found_by": "It's a flat cut through the crystal. It keeps r²SCAN's bulk lattice along its plane, in the shortest repeat. PBEsol relaxed all its atoms, both as cut and from a shaken start with no symmetry. The shaken one ended no lower, to within 14 meV, so r²SCAN then relaxed the other. Longer repeats and other packings weren't searched, so it needn't be the lowest form, and a real film might reconstruct or break up. r²SCAN's relaxation has 0.1 eV of smearing, and k-points that span 40 Å or more. With those it also tried a start with parallel moments and one with mixed signs. The cell is 0.539 eV lower with moments, so it was relaxed again with them, and the other methods start from those. Each method's final run also started from larger moments, whose state is taken, with no further relaxation, if it's over 3 meV lower. Another magnetic order may be lower still.", "tests": "Our sums gave free electrons' exact conductance within 1% in one, two and three dimensions, but they can miscount at a node or a small gap, usually upwards, unless the mesh there is very fine. Several metals' bulk conductances are within about 1% of those that a second code, our DFT code, gave by another method, and CoSi's and CuAl2's within 3%. A finer mesh moved most tested bulks' by at most about 1%. In seven films, of Cu, Ru, Mo, NiAl, MoP, CoSi and NbAs, a cutoff of 600 eV, 5 Å more vacuum, denser k-points or a finer mesh for the bands moved r²SCAN's conductance by at most 1.1%, its excess energy by 0.4% and its work function by 0.03 eV (0.7%). ", "lab_check": "The conductance hasn't been checked against measurements. The work functions missed our check, on 24 clean faces of ten elements, in films of 1.5 nm or more, against Derry, Kern and Worth's recommended values (as arXiv:1902.07811 quotes them). On average r²SCAN's were 0.28 eV (5.9%) off, PBEsol's 0.20 eV (4.2%) and RPBE's 0.41 eV (8.7%), mostly too low, where our mark was 5%. Their changes between faces were 38 to 43% off, against a mark of 35%, though about 89% had the right sign.", "doubts": ["Some of these results are doubtful; see the notes after them."], "results": {"r²SCAN": {"ballistic_conductance_along": {"[10-1]": {"in_quanta_of_2e2_over_h_per_nm_of_width": 1.61, "per_area_of_the_cross_section_per_fOhm_m2": 0.0704, "the_bulk's_per_fOhm_m2": 0.0659, "over_the_bulk's": 1.07, "quanta_with_the_chemical_potential_shifted_by_eV": {"-0.2": 3.15, "-0.1": 1.93, "+0.1": 2.21, "+0.2": 3.67}, "percent_in_the_up_spin": 91, "conductivity_over_the_bulk's_if_all_states_had_one_lifetime": 0.825}, "[1-21]": {"in_quanta_of_2e2_over_h_per_nm_of_width": 1.6, "per_area_of_the_cross_section_per_fOhm_m2": 0.0699, "the_bulk's_per_fOhm_m2": 0.0665, "over_the_bulk's": 1.05, "quanta_with_the_chemical_potential_shifted_by_eV": {"-0.2": 3.12, "-0.1": 1.92, "+0.1": 2.2, "+0.2": 3.68}, "percent_in_the_up_spin": 91, "conductivity_over_the_bulk's_if_all_states_had_one_lifetime": 0.825}}, "density_of_states_at_the_chemical_potential_per_eV_and_atom_of_the_conductor": 0.159, "the_bulk's_density_of_states": 0.141, "mean_of_the_two_faces'_work_functions_eV": 4.87, "excess_energy_eV_per_atom": 0.176, "excess_energy_per_nominal_surface_J_m2": 2.37, "moments_in_the_atoms'_spheres_muB": {"least": -0.5, "most": 0.85, "sum": 6.36}}, "PBEsol": {"lengths_scaled_by": 1.0007, "ballistic_conductance_along": {"[10-1]": {"in_quanta_of_2e2_over_h_per_nm_of_width": 3.97, "per_area_of_the_cross_section_per_fOhm_m2": 0.174, "the_bulk's_per_fOhm_m2": 0.0761, "over_the_bulk's": 2.28, "quanta_with_the_chemical_potential_shifted_by_eV": {"-0.2": 4.61, "-0.1": 3.66, "+0.1": 3.04, "+0.2": 3.32}, "percent_in_the_up_spin": 37, "conductivity_over_the_bulk's_if_all_states_had_one_lifetime": 1.47}, "[1-21]": {"in_quanta_of_2e2_over_h_per_nm_of_width": 4.02, "per_area_of_the_cross_section_per_fOhm_m2": 0.176, "the_bulk's_per_fOhm_m2": 0.0768, "over_the_bulk's": 2.29, "quanta_with_the_chemical_potential_shifted_by_eV": {"-0.2": 4.62, "-0.1": 3.69, "+0.1": 3.04, "+0.2": 3.29}, "percent_in_the_up_spin": 37, "conductivity_over_the_bulk's_if_all_states_had_one_lifetime": 1.47}}, "density_of_states_at_the_chemical_potential_per_eV_and_atom_of_the_conductor": 0.493, "the_bulk's_density_of_states": 0.159, "mean_of_the_two_faces'_work_functions_eV": 4.91, "excess_energy_eV_per_atom": 0.201, "excess_energy_per_nominal_surface_J_m2": 2.71, "moments_in_the_atoms'_spheres_muB": {"least": -0.05, "most": 0.34, "sum": 2.82}}, "RPBE": {"lengths_scaled_by": 1.0161, "ballistic_conductance_along": {"[10-1]": {"in_quanta_of_2e2_over_h_per_nm_of_width": 3.0, "per_area_of_the_cross_section_per_fOhm_m2": 0.129, "the_bulk's_per_fOhm_m2": 0.0755, "over_the_bulk's": 1.71, "quanta_with_the_chemical_potential_shifted_by_eV": {"-0.2": 3.7, "-0.1": 2.65, "+0.1": 4.39, "+0.2": 3.43}, "percent_in_the_up_spin": 34, "conductivity_over_the_bulk's_if_all_states_had_one_lifetime": 1.23}, "[1-21]": {"in_quanta_of_2e2_over_h_per_nm_of_width": 2.97, "per_area_of_the_cross_section_per_fOhm_m2": 0.128, "the_bulk's_per_fOhm_m2": 0.0762, "over_the_bulk's": 1.68, "quanta_with_the_chemical_potential_shifted_by_eV": {"-0.2": 3.66, "-0.1": 2.61, "+0.1": 4.36, "+0.2": 3.41}, "percent_in_the_up_spin": 33, "conductivity_over_the_bulk's_if_all_states_had_one_lifetime": 1.23}}, "density_of_states_at_the_chemical_potential_per_eV_and_atom_of_the_conductor": 0.351, "the_bulk's_density_of_states": 0.172, "mean_of_the_two_faces'_work_functions_eV": 4.7, "excess_energy_eV_per_atom": 0.161, "excess_energy_per_nominal_surface_J_m2": 2.1, "moments_in_the_atoms'_spheres_muB": {"least": -0.1, "most": 0.56, "sum": 4.62}}, "PBEsol+SOC": {"no_result": "It's magnetic in PBEsol, and we added spin–orbit coupling only where there are no moments."}}, "agreement_on_the_conductance_per_area": {"[10-1]": {"range_across_methods_as_percent_of_their_mean": 83, "it_is": "above the bulk's in every method"}, "[1-21]": {"range_across_methods_as_percent_of_their_mean": 85, "it_is": "above the bulk's in every method"}}, "inside_the_film": {"about": "In r²SCAN. The shares of the conductance along [10-1] weigh each state by its projections on the atoms' spheres, which favour d orbitals.", "layers": 28, "spacings_of_the_top_layers_in_the_bulk_and_here_A": [[0.71, 0.479], [0.764, 0.732], [0.819, 0.937]], "percent_of_the_conductance_by_layer_from_the_top": [["Co", 2.5], ["Si3", 1.7], ["Co3", 6.3], ["Si", 0.2], ["Co", 5.0], ["Si3", 0.5], ["Co3", 8.4], ["Si", 0.1], ["Co", 1.9], ["Si3", 0.4], ["Co3", 5.9], ["Si", 0.1], ["Co", 2.5], ["Si3", 0.4], ["Co3", 6.7], ["Si", 0.2], ["Co", 1.6], ["Si3", 0.4], ["Co3", 12.3], ["Si", 0.3], ["Co", 3.9], ["Si3", 0.9], ["Co3", 12.0], ["Si", 0.7], ["Co", 3.3], ["Si3", 1.7], ["Co3", 18.1], ["Si", 2.1]]}, "structure_in_r²SCAN": {"repeat_A": [[6.1989, 0.0, 0.0], [3.0995, 5.3684, 0.0]], "currents'_directions": {"[10-1]": [1.0, 0.0, 0.0], "[1-21]": [0.0, -1.0, 0.0]}, "atoms_A": [["Si", 0.0, 0.0, 7.529], ["Co", 5.588, 2.184, 8.434], ["Co", 7.712, 3.748, 8.434], ["Co", 5.296, 4.805, 8.434], ["Si", 3.644, 3.236, 8.897], ["Si", 1.574, 1.538, 8.897], ["Si", 4.08, 0.594, 8.897], ["Co", 0.0, 0.0, 9.87], ["Si", 6.199, 3.579, 10.09], ["Co", 2.413, 0.422, 10.845], ["Co", 4.627, 1.878, 10.845], ["Co", 2.259, 3.068, 10.845], ["Si", 6.774, 1.47, 11.625], ["Si", 7.737, 5.132, 11.625], ["Si", 4.085, 4.135, 11.625], ["Co", 6.199, 3.579, 12.345], ["Si", 3.099, 1.789, 12.573], ["Co", 2.449, 3.952, 13.402], ["Co", 1.552, 0.145, 13.402], ["Co", 5.298, 1.271, 13.402], ["Si", 6.781, 5.036, 14.165], ["Si", 4.646, 3.354, 14.165], ["Si", 7.17, 2.346, 14.165], ["Co", 3.099, 1.789, 14.871], ["Si", 0.0, 0.0, 15.109], ["Co", 5.553, 2.162, 15.931], ["Co", 7.749, 3.729, 15.931], ["Co", 5.294, 4.847, 15.931], ["Si", 3.68, 3.244, 16.689], ["Si", 1.55, 1.565, 16.689], ["Si", 4.069, 0.56, 16.689], ["Co", 0.0, 0.0, 17.403], ["Si", 6.199, 3.579, 17.643], ["Co", 2.454, 0.371, 18.456], ["Co", 4.651, 1.94, 18.456], ["Co", 2.194, 3.058, 18.456], ["Si", 6.78, 1.458, 19.215], ["Si", 7.745, 5.143, 19.215], ["Si", 4.071, 4.136, 19.215], ["Co", 6.199, 3.579, 19.949], ["Si", 3.099, 1.789, 20.163], ["Co", 2.449, 3.95, 20.984], ["Co", 1.553, 0.145, 20.984], ["Co", 5.296, 1.273, 20.984], ["Si", 6.779, 5.031, 21.768], ["Si", 4.651, 3.355, 21.768], ["Si", 7.167, 2.35, 21.768], ["Co", 3.099, 1.789, 22.438], ["Si", 0.0, 0.0, 22.637], ["Co", 5.549, 2.198, 23.574], ["Co", 7.72, 3.707, 23.574], ["Co", 5.328, 4.832, 23.574], ["Si", 3.678, 3.272, 24.306], ["Si", 1.526, 1.549, 24.306], ["Si", 4.094, 0.547, 24.306], ["Co", 0.0, 0.0, 24.785]], "their_moments_muB": [0.01, 0.8, 0.8, 0.8, -0.03, -0.03, -0.03, 0.8, -0.03, 0.43, 0.43, 0.43, 0.0, 0.0, 0.0, -0.25, -0.01, -0.09, -0.09, -0.09, 0.0, 0.0, 0.0, 0.05, 0.0, -0.02, -0.02, -0.02, 0.0, 0.0, 0.0, -0.07, 0.0, -0.02, -0.02, -0.02, 0.0, 0.0, 0.0, 0.01, 0.0, -0.01, -0.01, -0.01, 0.0, 0.0, 0.0, -0.49, 0.0, 0.85, 0.85, 0.85, -0.03, -0.03, -0.03, 0.7]}, "notes_on_the_results": {"doubts": ["It has moments in r²SCAN, unlike the bulk in these runs. r²SCAN tends to overestimate a metal's moments, so they may be too large or spurious.", "The methods differ by over half on the largest moment, which is part of their spread."]}, "run_times": ["r²SCAN relaxation of a bulk crystal, in VASP, 2 runs (8 atoms): 38 to 70 s each on 16 vCPUs (AMD EPYC).", "r²SCAN bands of a bulk crystal, in VASP (8 atoms): 986 s on 32 vCPUs (Intel Xeon).", "PBEsol relaxation of a bulk crystal, in VASP, 2 runs (8 atoms): 15 to 37 s each on 16 vCPUs (AMD EPYC).", "PBEsol bands of a bulk crystal, in VASP (8 atoms): 560 s on 32 vCPUs (AMD EPYC).", "RPBE relaxation of a bulk crystal, in VASP, 2 runs (8 atoms): 25 to 71 s each on 16 vCPUs (AMD EPYC).", "RPBE bands of a bulk crystal, in VASP (8 atoms): 476 s on 32 vCPUs (Intel Xeon).", "PBEsol bands with spin–orbit coupling of a bulk crystal, in VASP (8 atoms): 2,521 s on 32 vCPUs (AMD EPYC).", "PBEsol relaxation of a film, in VASP, 2 runs (56 atoms): 2,032 to 4,778 s each on 32 vCPUs (AMD EPYC, Intel Xeon).", "r²SCAN relaxation of a film, in VASP, 2 runs (56 atoms): 3,431 to 5,865 s each on 32 vCPUs (AMD EPYC, Intel Xeon).", "r²SCAN single point of a film, in VASP, 3 runs (56 atoms): 3,808 to 17,450 s each on 32 vCPUs (AMD EPYC).", "r²SCAN relaxation of a film, in VASP, which ended unfinished (56 atoms): 11,979 s on 32 vCPUs (AMD EPYC).", "r²SCAN bands of a film, in VASP (56 atoms): 10,872 s on 32 vCPUs (AMD EPYC).", "r²SCAN single point of a bulk crystal, in VASP (8 atoms): 308 s on 16 vCPUs (AMD EPYC).", "PBEsol bands of a film, in VASP (56 atoms): 7,788 s on 32 vCPUs (AMD EPYC).", "PBEsol single point of a film, in VASP (56 atoms): 3,719 s on 32 vCPUs (AMD EPYC).", "PBEsol single point of a bulk crystal, in VASP (8 atoms): 90 s on 16 vCPUs (Intel Xeon).", "RPBE bands of a film, in VASP (56 atoms): 6,122 s on 32 vCPUs (AMD EPYC).", "RPBE single point of a film, in VASP (56 atoms): 3,003 s on 32 vCPUs (Intel Xeon).", "RPBE single point of a bulk crystal, in VASP (8 atoms): 104 s on 16 vCPUs (Intel Xeon)."]}